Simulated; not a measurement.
{"formula": "MnNi6Al5", "space_group": "Cmmm", "property": "electric field gradients and quadrupole couplings", "method": {"name": "r²SCAN", "program": "our DFT code", "known_error": "In our tests on 74 crystals, none a known magnet or with a U, 83 quadrupole couplings lay typically 10% from the measured ones, but small ones can be far off, and in four salts with nearly degenerate d orbitals Fe's Mössbauer splittings were mostly 1.6 to 3 times too large."}, "notes": ["The gradients are for atoms at rest. Vzz is the tensor's principal value of largest size. A coupling is the size of eQVzz/h, for the isotope's tabulated quadrupole moment Q (Stone, IAEA, INDC(NDS)-0833, 2021). A site's number counts its element's sites in the structure's order.", "The gradients are those of the magnetic state, whose order, uneven filling of the orbitals or slight distortion can give a site a gradient or an asymmetry that the structure's symmetry forbids. Where it makes a site's atoms differ, the largest is given. An NQR line leaves out the hyperfine field of that order, which would split it.", "The remaining notes are on the crystal's structure and ground state.", "r²SCAN can give a metal moments that are too large, or that the real one lacks, and can choose the wrong order."], "caution": "Some of these results are doubtful; see the notes after them.", "values": {"sites": {"Mn": {"Vzz_1e21_V_per_m2": -0.34, "asymmetry": 0.48, "isotope": "55Mn", "quadrupole_coupling_size_MHz": 2.69, "highest_NQR_line_MHz": 0.774}, "Ni1": {"Vzz_1e21_V_per_m2": 1.23, "asymmetry": 0.46, "isotope": "61Ni", "quadrupole_coupling_size_MHz": 4.83, "highest_NQR_line_MHz": 2.5}, "Ni2": {"Vzz_1e21_V_per_m2": -0.6, "asymmetry": 0.3, "isotope": "61Ni", "quadrupole_coupling_size_MHz": 2.35, "highest_NQR_line_MHz": 1.19}, "Al1": {"Vzz_1e21_V_per_m2": -0.74, "asymmetry": 0.82, "Vzz_axis": "along c", "isotope": "27Al", "quadrupole_coupling_size_MHz": 2.61, "highest_NQR_line_MHz": 0.711}, "Al2": {"Vzz_1e21_V_per_m2": 0.26, "asymmetry": 0.6, "Vzz_axis": "along c", "isotope": "27Al", "quadrupole_coupling_size_MHz": 0.935, "highest_NQR_line_MHz": 0.264}, "Al3": {"Vzz_1e21_V_per_m2": -0.13, "asymmetry": 0.39, "Vzz_axis": "along b", "isotope": "27Al", "quadrupole_coupling_size_MHz": 0.468, "highest_NQR_line_MHz": 0.137}}}, "structure": {"cell": {"a": 4.05, "b": 12.159, "c": 5.764}, "sites": [["Mn", "2a", 0, 0, 0], ["Ni", "4l", 0, 0.5, 0.2556], ["Ni", "8n", 0, 0.1687, 0.2514], ["Al", "2d", 0, 0, 0.5], ["Al", "4i", 0, 0.3353, 0], ["Al", "4j", 0, 0.3331, 0.5]], "relaxed_in": "r²SCAN", "starting_structure": "a calculated one from the Alexandria database"}, "ground_state": {"method": "r²SCAN", "program": "our DFT code", "energy_above_hull_meV_per_atom": 10, "magnetic_order": "antiferromagnetic"}, "notes_on_the_results": {"notes": ["By Löwdin's projections, Al1's p orbital along the axis of Vzz holds 1.00 electrons, and the two across it 0.81 each on average; Al2's p orbital along the axis of Vzz holds 0.81 electrons, and the two across it 0.90 each on average; Al3's p orbital along the axis of Vzz holds 0.83 electrons, and the two across it 0.83 each on average. These counts move charge from anions to cations, so they compare only between sites with like neighbours, and to about 0.03 electron. In our tests an imbalance of under 0.2 electron followed the gradient poorly.", "The gradient at Ni1 and Ni2 is less sure than the known error says. In our repeats of gradients over 0.3 × 10²¹ V/m² that passed our other checks, our DFT code's and VASP's sizes differed by over a quarter at 17 of 48 sites of Ni and 12 of 44 of Ir, against 4% of all others.", "At Mn, Ni1 and Ni2, a coarser mesh of k-points may change the gradient by up to a quarter, or by 0.04 × 10²¹ V/m² where it is small.", "Where the asymmetry is near 1, Vzz's sign and axis say little."]}, "run_times": {"this_property": ["Our DFT code, r²SCAN single point with electric field gradients, 2 runs (24 atoms, spin-polarised): 55 s (288 k-points) and 2.1 min (648 k-points) on 16 vCPUs (AMD EPYC).", "Our DFT code, r²SCAN single point (24 atoms, 288 k-points, spin-polarised): 93 s on 16 vCPUs (AMD EPYC).", "Together these used 73 vCPU-minutes."]}}